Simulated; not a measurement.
{"formula": "Ba2BeP2", "space_group": "Ibam", "property": "refractive index and optical absorption", "method": {"name": "r²SCAN+rVV10 by independent particles, moved to HSE06's gap, without excitons, local fields, phonons or spin–orbit coupling", "program": "dft", "known_error": "In our tests on 54 crystals with direct gaps over 1.2 eV, it missed the refractive index measured below the gap by 3% on average, while Abbe numbers were about a quarter too high, and absorption near the edge was often only half the measured."}, "notes": ["The onsets share the error of HSE06's gap. In our tests on 150 semiconductors to which it gave 1 to 4 eV, HSE06 missed the measured gap by 0.3 eV on average, and was up to about 1 eV too narrow in ionic ones.", "Coordinates of k are in the reciprocal axes of the conventional cell."], "caution": "Some of these results are doubtful; see the notes after them.", "values": {"refractive_index_at_long_wavelengths": 2.91, "electronic_permittivity": 8.47, "refractive_index_at_589_nm": 3.42, "refractive_index_at_589_nm_by_polarisation": {"along a": 3.32, "along b": 3.38, "along c": 3.56}, "birefringence_at_long_wavelengths": 0.272, "birefringence_at_589_nm": 0.248, "abbe_number": null, "onset_of_direct_absorption_at_1_per_μm_eV": 1.2, "onset_above_band_gap_eV": 0.11, "onset_of_direct_absorption_at_10_per_μm_eV": 2.25, "direct_absorption_at_589_nm_per_μm": 6.4, "efficiency_of_an_ideal_solar_cell_0.5_μm_thick_by_direct_absorption_percent": 28.0}, "structure": {"cell": {"a": 6.646, "b": 13.024, "c": 6.109}, "sites": [["Ba", "8j", 0.1952, 0.3609, 0], ["Be", "4a", 0, 0, 0.25], ["P", "8j", 0.1818, 0.0976, 0]], "relaxed_in": "r²SCAN+rVV10", "starting_structure": "a calculated one, made by putting other elements into a structure from the Materials Project or the Crystallography Open Database and relaxing it with the learned potential PET-OMat"}, "ground_state": {"method": "r²SCAN+rVV10", "program": "dft", "energy_above_hull_meV_per_atom": 0, "magnetic_order": "none"}, "notes_on_the_results": {"notes": ["Every transition is moved up by 0.40 eV, which makes the least direct gap 1.17 eV, as in HSE06. The band gap in HSE06 is 1.09 eV, and without phonons nothing is absorbed between the two.", "The transition across r²SCAN+rVV10's least direct gap, at the zone-boundary point k = (0, 1, 0), is allowed: its Kane energy 2|p|²/m is 1.28 eV, as a mean over polarisations (0.00 along a, 0.00 along b and 3.8 along c).", "Some polarisation reaches 1 per μm at 1.17 eV, and at 1.71 eV all of them do, a spread of 0.55 eV. By axis, it is first reached at 1.52 eV along a, 1.71 eV along b and 1.17 eV along c.", "Up to 8 eV, the mean ε₂, smoothed by 0.1 eV, has a peak of 11 at 4.9 eV.", "Light of 589 nm lies above the direct gap, so the index there is the real part of a complex one, which we haven't tested and which can change fast with the wavelength. The mean index rises by 0.3016 from 656 to 486 nm, for an Abbe number of 8.0, which doesn't count, since the crystal absorbs at or near those wavelengths.", "Sunlight (AM1.5G) offers 44.4 mA/cm² above the band gap of 1.09 eV, of which a film 500 nm thick on a mirror, with no reflection at its front, absorbs 38.4 by direct transitions. With only the radiative loss of a perfect absorber with that gap, a film's efficiency would be 28.0%.", "The remaining notes are on the crystal's structure and ground state.", "At its size, the gap in r²SCAN+rVV10 is typically 20 to 40% too narrow, by our tests, and can be under half the real one."]}, "run_times": {"this_property": ["HSE06 single point with band energies, 2 runs (10 atoms, 48 k-points, bands at 1 k-point): 9 to 10 s each on 16 vCPUs (AMD EPYC).", "r²SCAN+rVV10 single point with independent-particle optics (10 atoms, 128 k-points, 100 bands, k·p interpolation between the k-points): 42 s on 4 vCPUs (AMD EPYC).", "r²SCAN+rVV10 single point with independent-particle optics (10 atoms, 128 k-points, 1 k-point for the optics, 36 empty bands): 24 s on 4 vCPUs (AMD EPYC).", "Together these used 9.5 vCPU-minutes."]}}